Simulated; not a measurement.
{"formula": "Hf2Pd2Cu2InGa", "space_group": "P-4m2", "property": "orbital make-up of the electronic states", "method": {"name": "r²SCAN, with Löwdin's projections of the states", "program": "our DFT code", "known_error": "In our tests on 61 crystals, our DFT code and VASP agreed within 0.05 eV on a centre and 1 point on a share nine times in ten, but another choice of orbitals often changes a share by 10 to 60% of itself, and typically moves a centre by 0.1 eV, or by 0.3 for an early metal's d and 0.7 for a metal's p."}, "notes": ["Our DFT code projects the states on free atoms' orbitals, made orthogonal by Löwdin's method, and our own script averages over energy, so counts and shares are approximate.", "A shell's centre is the mean energy of the middle 80% of its filled states, over all its element's atoms, and its marks are the means around their 10% and 90% points. Its count includes its share of the bonds, so a formally empty shell has one too.", "Energies are from the Fermi level, and states are counted down to −12 eV, or −17 for Hf 5d, In 5s, In 5p, Ga 4s and Ga 4p. A shell may have gaps between its marks, so its centre is a mean and needn't be a level. Weight in a distant band can pull a mark far out, and the centre too.", "Densities of states are of both spins, and are converged to about 5%, except beside narrow peaks and in dips. Those at the Fermi level are averaged over about 0.1 eV, so beside a steep edge they take in its tail.", "The rest of the states lies in shells that aren't named, such as most elements' outer s, or in no orbital, as between the atoms. Most metals' empty p shells aren't projected on, so their neighbours' counts and shares take in part of that weight.", "These states are calculated without spin–orbit coupling, which would split Hf 5d and In 5p."], "structure": {"cell": {"a": 4.482, "c": 6.42}, "sites": [["Hf", "1a", 0, 0, 0], ["Hf", "1c", 0.5, 0.5, 0.5], ["Pd", "2g", 0, 0.5, 0.263], ["Cu", "2g", 0, 0.5, 0.7371], ["In", "1b", 0.5, 0.5, 0], ["Ga", "1d", 0, 0, 0.5]], "relaxed_in": "r²SCAN", "starting_structure": "a calculated one from the Open Quantum Materials Database"}, "values": {"filled_shells": {"Hf 5d": {"electrons_per_atom": 3.1, "centre_eV": -2.7, "lower_mark_eV": -6.1, "upper_mark_eV": -0.3}, "Pd 4d": {"electrons_per_atom": 9.2, "centre_eV": -3.84, "lower_mark_eV": -5.1, "upper_mark_eV": -2.2}, "Cu 3d": {"electrons_per_atom": 9.7, "centre_eV": -3.41, "lower_mark_eV": -4.3, "upper_mark_eV": -2.5}, "In 5s": {"electrons_per_atom": 1.1, "centre_eV": -6.67, "lower_mark_eV": -8.5, "upper_mark_eV": -2.2}, "In 5p": {"electrons_per_atom": 2.6, "centre_eV": -3.22, "lower_mark_eV": -6.1, "upper_mark_eV": -0.7}, "Ga 4s": {"electrons_per_atom": 1.1, "centre_eV": -7.17, "lower_mark_eV": -8.9, "upper_mark_eV": -2.3}, "Ga 4p": {"electrons_per_atom": 2.7, "centre_eV": -3.25, "lower_mark_eV": -6.1, "upper_mark_eV": -0.6}}, "states_at_the_fermi_level_per_eV_per_atom": 0.34, "mean_states_per_eV_per_atom_in_ranges_from_the_fermi_level": {"−1.5 to 0 eV": 0.53, "−0.3 to 0 eV": 0.47, "0 to 0.3 eV": 0.26, "0 to 1.5 eV": 0.28}, "shares_at_the_fermi_level_percent": {"Hf 5d": 53, "Pd 4d": 11, "Ga 4p": 9, "Cu 3d": 9, "In 5p": 8, "Ga 4s": 1, "In 5s": 1, "the rest": 9}, "states_at_the_fermi_level_per_eV_per_atom_of_its_element": {"Hf 5d": 0.73, "Pd 4d": 0.16, "Cu 3d": 0.12, "In 5s": 0.015, "In 5p": 0.21, "Ga 4s": 0.015, "Ga 4p": 0.26}}, "ground_state": {"method": "r²SCAN", "program": "our DFT code", "energy_above_hull_meV_per_atom": 56, "magnetic_order": "none"}, "notes_on_the_results": {"notes": ["Within 1.5 eV of the Fermi level the density of states, per eV and atom and averaged over about 0.1 eV, is highest (0.64) at the lower end of that range. Within 1.5 eV of the Fermi level it is lowest (0.18) at +0.40 eV."]}, "run_times": {"this_property": ["Our DFT code, r²SCAN single point with density of states (8 atoms, 384 k-points, 2,250-point k-mesh for the density of states): 26 s on 16 vCPUs (AMD EPYC)."]}}